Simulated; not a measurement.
{"material": "amorphous Si₀.₆In₀.₄O₁.₈ on 4H-SiC", "family": "amorphous insulators on GaN and silicon carbide", "design": {"channel": "4H-SiC", "host": "Si", "guest": "In", "share": 0.4, "nitrogen": 0}, "what": "one cell of amorphous Si₀.₆In₀.₄O₁.₈", "formula": "In16O72Si24", "method": "Quenched from the melt with the learned potential PET-MAD, which also gave the vibrations, and relaxed with its cell in r²SCAN (our DFT code). The gap with vibrations is from one snapshot, so its difference from the gap at rest is noisy. A gap is at Γ. It passes over one filled level for every 20 anions, and up to as many empty ones that are spread over fewer than ten atoms. The optical permittivity is from r²SCAN in VASP.", "check_against_measurements": {"summary": "Barriers for holes were compared with 18 photoemission values from three groups, mostly of simple oxides on GaN. A change of insulator within one group's values was 0.63 eV off, against 1.03 eV for predicting no change, but among the metal oxides alone it was hardly better than predicting no change. Barriers for electrons failed the same check (1.6 eV off, no better than no change), and oxynitrides, the interface's own dipole and the other properties are unchecked.", "properties": {"barrier for holes": {"bar": "missed, with an error in a change of 0.63 eV, where 0.5 was allowed and predicting no change gives 1.03", "least_change_taken_as_resolved": "0.65 eV"}}, "failed": {"barrier for electrons": "an error in a change of 1.63 eV, against a bar of 0.50 and 1.60 for predicting no change"}}, "known_limit": "Against 12 measured cases on GaN and SiC, ten of this method's conduction edges were within about 0.8 eV, as often high as low. MgO's was about 3 eV too low, and that of an oxide of Al and Ti 1.5 eV too high. So a change in the barrier for electrons between insulators was no better than predicting none.", "caveats": ["By our own rule, a cell is partly crystallised if its cations' strongest Bragg peak is over half a perfect crystal's. Glassy ones have 0.15 to 0.4 of it, and some lie between.", "The hybrid's gaps of these glasses can miss those of real films by about 2 eV either way. Silica's is 9.9 eV against a measured 8.9 (Afanas'ev and Stesmans, 2000), and MgO's barriers on GaN are 2.3 eV for holes and 0.1 for electrons, against a measured 1.2 and 2.8 (Supardan and colleagues, 2019)."], "quench_ps": 14.1, "partly_crystallised": false, "density_g_cm3": 3.679, "optical_permittivity_zz": 2.654, "gap_ev": {"r2scan": 2.9, "hse06": 4.021, "dielectric_dependent_pbe0": 6.05, "dielectric_dependent_pbe0_with_vibrations": 5.863}, "cations": {"In": {"anions_around": 5.125, "median_bond_angstrom": 2.148}, "Si": {"anions_around": 4.0, "median_bond_angstrom": 1.625}}, "largest_force_left_ev_angstrom": 0.041, "structure_from_learned_potential": {"lattice_angstrom": [[11.847, 0.0, 0.0], [0.0, 11.847, 0.0], [0.0, 0.0, 11.847]], "sites_fractional": [["Si", 0.1425, 0.693, 0.2291], ["In", 0.9383, 0.295, 0.5582], ["O", 0.8401, 0.5875, 0.1326], ["Si", 0.8989, 0.0558, 0.4465], ["O", 0.5945, 0.4008, 0.4747], ["O", 0.5569, 0.6056, 0.6461], ["Si", 0.8425, 0.9598, 0.6929], ["Si", 0.7345, 0.9034, 0.0909], ["Si", 0.5359, 0.1771, 0.0167], ["O", 0.3882, 0.9416, 0.2297], ["Si", 0.3253, 0.3886, 0.3198], ["O", 0.358, 0.2595, 0.3055], ["O", 0.2411, 0.9729, 0.3879], ["O", 0.1639, 0.0412, 0.855], ["O", 0.2034, 0.8143, 0.2321], ["O", 0.1868, 0.6231, 0.1131], ["O", 0.6583, 0.4574, 0.7553], ["O", 0.7795, 0.043, 0.7807], ["O", 0.6291, 0.5888, 0.3587], ["Si", 0.5678, 0.4632, 0.3578], ["O", 0.4967, 0.0229, 0.4078], ["O", 0.2867, 0.2053, 0.7455], ["O", 0.1347, 0.5551, 0.825], ["Si", 0.303, 0.8751, 0.3101], ["O", 0.0285, 0.0199, 0.4138], ["Si", 0.1158, 0.4518, 0.9165], ["O", 0.3109, 0.9611, 0.9853], ["O", 0.8275, 0.6959, 0.3332], ["O", 0.878, 0.3989, 0.796], ["O", 0.6077, 0.096, 0.9317], ["O", 0.3953, 0.1594, 0.5528], ["Si", 0.7127, 0.6858, 0.4092], ["Si", 0.6751, 0.2745, 0.2092], ["In", 0.1117, 0.8361, 0.6818], ["O", 0.4306, 0.4745, 0.3434], ["O", 0.1197, 0.2688, 0.5638], ["Si", 0.4846, 0.6352, 0.0079], ["Si", 0.4698, 0.0445, 0.5408], ["O", 0.1163, 0.8248, 0.5007], ["In", 0.1315, 0.1422, 0.7015], ["In", 0.8611, 0.4171, 0.0779], ["Si", 0.2171, 0.9173, 0.8966], ["O", 0.4778, 0.0847, 0.101], ["O", 0.0882, 0.3369, 0.8499], ["O", 0.8811, 0.0239, 0.5803], ["O", 0.7007, 0.6635, 0.8068], ["In", 0.6058, 0.1265, 0.7553], ["O", 0.6297, 0.9181, 0.1822], ["O", 0.675, 0.8455, 0.9836], ["Si", 0.3862, 0.2504, 0.657], ["In", 0.6098, 0.777, 0.6073], ["O", 0.3911, 0.9409, 0.59], ["O", 0.5999, 0.6291, 0.0765], ["O", 0.9685, 0.2059, 0.7278], ["In", 0.2365, 0.6919, 0.4736], ["In", 0.4746, 0.9039, 0.0746], ["O", 0.2288, 0.4404, 0.9886], ["In", 0.0451, 0.6824, 0.9927], ["Si", 0.8713, 0.6978, 0.2053], ["O", 0.1477, 0.0022, 0.6028], ["In", 0.737, 0.6706, 0.988], ["O", 0.4408, 0.0235, 0.7919], ["O", 0.1304, 0.4802, 0.6076], ["O", 0.4254, 0.7574, 0.0046], ["O", 0.4979, 0.8124, 0.7321], ["O", 0.2612, 0.4342, 0.207], ["O", 0.7429, 0.4584, 0.9575], ["O", 0.8195, 0.9828, 0.3673], ["O", 0.8086, 0.3004, 0.1903], ["O", 0.6247, 0.2583, 0.0796], ["Si", 0.5922, 0.5837, 0.7753], ["In", 0.7009, 0.4828, 0.5753], ["O", 0.3562, 0.7779, 0.3896], ["O", 0.8211, 0.8052, 0.1405], ["O", 0.277, 0.8721, 0.7737], ["O", 0.7168, 0.2575, 0.8333], ["O", 0.0108, 0.7127, 0.184], ["Si", 0.9573, 0.2932, 0.834], ["O", 0.9153, 0.2472, 0.9557], ["In", 0.7875, 0.1228, 0.9434], ["In", 0.3312, 0.1208, 0.8956], ["O", 0.0142, 0.4938, 0.9994], ["In", 0.6554, 0.9771, 0.3458], ["O", 0.0147, 0.6715, 0.6826], ["In", 0.8586, 0.7226, 0.7458], ["O", 0.9544, 0.8916, 0.7433], ["O", 0.2299, 0.4075, 0.4191], ["O", 0.8955, 0.7003, 0.9156], ["O", 0.4307, 0.2414, 0.9599], ["Si", 0.7449, 0.3895, 0.8406], ["O", 0.3981, 0.5494, 0.0721], ["O", 0.2225, 0.6744, 0.6469], ["Si", 0.2737, 0.51, 0.0971], ["O", 0.8858, 0.1898, 0.4387], ["O", 0.5041, 0.2636, 0.7166], ["O", 0.6157, 0.39, 0.2537], ["O", 0.7477, 0.6532, 0.5388], ["Si", 0.1339, 0.9595, 0.471], ["O", 0.8072, 0.0159, 0.0728], ["O", 0.1505, 0.6223, 0.3418], ["In", 0.447, 0.122, 0.2696], ["O", 0.5916, 0.0419, 0.6023], ["O", 0.3251, 0.3644, 0.6092], ["Si", 0.4063, 0.9099, 0.7244], ["O", 0.6436, 0.8054, 0.4298], ["O", 0.8653, 0.4424, 0.5667], ["O", 0.6296, 0.1647, 0.2802], ["Si", 0.1235, 0.5877, 0.6906], ["O", 0.7623, 0.8493, 0.6666], ["O", 0.1289, 0.8173, 0.9192], ["Si", 0.2037, 0.3773, 0.5488], ["O", 0.5032, 0.5848, 0.877]]}, "structure_after_r2scan": {"lattice_angstrom": [[11.711, 0.005, 0.447], [0.005, 11.464, -0.139], [0.447, -0.139, 12.332]], "sites_fractional": [["Si", 0.1303, 0.6906, 0.2287], ["In", 0.9409, 0.2894, 0.5765], ["O", 0.8383, 0.5878, 0.1263], ["Si", 0.9134, 0.0586, 0.451], ["O", 0.5744, 0.4144, 0.4609], ["O", 0.5632, 0.6075, 0.6647], ["Si", 0.8511, 0.9582, 0.6875], ["Si", 0.7234, 0.9149, 0.1015], ["Si", 0.5294, 0.1811, 0.0177], ["O", 0.3947, 0.9281, 0.227], ["Si", 0.3163, 0.3831, 0.3174], ["O", 0.3541, 0.2502, 0.3116], ["O", 0.257, 0.9606, 0.3939], ["O", 0.1694, 0.0472, 0.8541], ["O", 0.199, 0.8118, 0.236], ["O", 0.1799, 0.6115, 0.12], ["O", 0.6663, 0.4628, 0.762], ["O", 0.7719, 0.036, 0.7745], ["O", 0.6089, 0.6043, 0.3416], ["Si", 0.5535, 0.4731, 0.3473], ["O", 0.4997, 0.0252, 0.4107], ["O", 0.2913, 0.2273, 0.7513], ["O", 0.1727, 0.5419, 0.8175], ["Si", 0.3061, 0.8583, 0.3066], ["O", 0.0452, 0.017, 0.4225], ["Si", 0.1293, 0.4501, 0.9119], ["O", 0.3173, 0.9677, 0.9724], ["O", 0.8139, 0.7063, 0.3207], ["O", 0.8926, 0.406, 0.7972], ["O", 0.5957, 0.1033, 0.92], ["O", 0.393, 0.1559, 0.5633], ["Si", 0.6969, 0.6901, 0.3993], ["Si", 0.6713, 0.2772, 0.2012], ["In", 0.1275, 0.832, 0.6793], ["O", 0.4156, 0.4799, 0.3332], ["O", 0.1272, 0.2557, 0.5656], ["Si", 0.4729, 0.6258, 0.0147], ["Si", 0.4755, 0.0429, 0.5407], ["O", 0.1188, 0.8152, 0.5069], ["In", 0.1453, 0.1423, 0.7047], ["In", 0.8606, 0.4139, 0.0648], ["Si", 0.2211, 0.9207, 0.8948], ["O", 0.4758, 0.0844, 0.1013], ["O", 0.0952, 0.3299, 0.8518], ["O", 0.887, 0.0302, 0.5812], ["O", 0.7015, 0.6748, 0.821], ["In", 0.607, 0.134, 0.7469], ["O", 0.6367, 0.9333, 0.2071], ["O", 0.6451, 0.8584, 0.0095], ["Si", 0.3912, 0.2615, 0.6545], ["In", 0.6247, 0.777, 0.6087], ["O", 0.4054, 0.9293, 0.5914], ["O", 0.5863, 0.6287, 0.0789], ["O", 0.9744, 0.1993, 0.7344], ["In", 0.2231, 0.6646, 0.458], ["In", 0.4674, 0.9008, 0.0639], ["O", 0.2224, 0.4242, 0.9965], ["In", 0.0386, 0.6908, 0.9994], ["Si", 0.8619, 0.7037, 0.1971], ["O", 0.1612, 0.9986, 0.6034], ["In", 0.7302, 0.6701, 0.9954], ["O", 0.4369, 0.0402, 0.7765], ["O", 0.1208, 0.4694, 0.6156], ["O", 0.403, 0.7462, 0.0168], ["O", 0.5157, 0.8252, 0.7389], ["O", 0.2491, 0.4173, 0.2106], ["O", 0.746, 0.4635, 0.9535], ["O", 0.8356, 0.985, 0.375], ["O", 0.8067, 0.3025, 0.1807], ["O", 0.6263, 0.2551, 0.0767], ["Si", 0.5973, 0.5889, 0.7872], ["In", 0.676, 0.4734, 0.5733], ["O", 0.3499, 0.7489, 0.3715], ["O", 0.8127, 0.8077, 0.1284], ["O", 0.283, 0.8683, 0.773], ["O", 0.7244, 0.2598, 0.8239], ["O", 0.0041, 0.7231, 0.1797], ["Si", 0.9629, 0.2936, 0.8354], ["O", 0.9069, 0.2515, 0.9519], ["In", 0.7762, 0.1215, 0.9318], ["In", 0.3303, 0.1374, 0.8927], ["O", 0.0175, 0.505, 0.9823], ["In", 0.6697, 0.9905, 0.3585], ["O", 0.0326, 0.669, 0.7125], ["In", 0.8685, 0.7287, 0.7656], ["O", 0.963, 0.8996, 0.7406], ["O", 0.2235, 0.414, 0.4241], ["O", 0.8911, 0.7162, 0.9268], ["O", 0.425, 0.2521, 0.9724], ["Si", 0.7536, 0.3964, 0.836], ["O", 0.3933, 0.5275, 0.0751], ["O", 0.2346, 0.6619, 0.6288], ["Si", 0.2645, 0.4933, 0.1032], ["O", 0.9026, 0.197, 0.4446], ["O", 0.5131, 0.28, 0.7], ["O", 0.6075, 0.3964, 0.2449], ["O", 0.7298, 0.6398, 0.5144], ["Si", 0.1452, 0.9525, 0.4773], ["O", 0.8006, 0.0222, 0.0589], ["O", 0.1196, 0.6196, 0.3373], ["In", 0.4518, 0.1074, 0.2703], ["O", 0.5992, 0.0498, 0.5922], ["O", 0.328, 0.3703, 0.599], ["Si", 0.4143, 0.9128, 0.7222], ["O", 0.6404, 0.8171, 0.439], ["O", 0.8369, 0.4226, 0.5892], ["O", 0.6284, 0.1687, 0.2762], ["Si", 0.1413, 0.5795, 0.696], ["O", 0.7839, 0.8356, 0.659], ["O", 0.1304, 0.8216, 0.9269], ["Si", 0.2048, 0.372, 0.5484], ["O", 0.5018, 0.5818, 0.8861]]}, "run_times": ["r²SCAN and HSE06 on the channel's crystal in our DFT code (8 atoms): 8 s on 16 vCPUs (Intel Xeon).", "melt, quench and vibrations of the glass with PET-MAD, 6 runs (112 atoms): 920 to 2,417 s each on 4 vCPUs (AMD EPYC, Intel Xeon).", "r²SCAN relaxation of the glass in our DFT code, 6 runs (112 atoms): 175 to 340 s each on 16 vCPUs (AMD EPYC, Intel Xeon).", "levels of the glass in our DFT code, once with HSE06 and twice with dielectric-dependent PBE0, 6 runs (112 atoms): 229 to 602 s each on 16 vCPUs (AMD EPYC, Intel Xeon).", "melt and quench of the insulator on the channel with PET-MAD, 10 runs (292 atoms): 1,297 to 2,616 s each on 16 vCPUs (AMD EPYC).", "r²SCAN relaxation of the stack in our DFT code, 10 runs (388 atoms): 229 to 1,146 s each on 16 vCPUs (AMD EPYC, Intel Xeon)."]}